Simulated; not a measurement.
{"material": "HfO2 with Si on 6.25% of the cation sites, as a (001) film at -1% biaxial strain", "wanted": "its permittivity, stiffness and piezoelectric constants", "series": ["Fluorite oxides with 2 Si on cation sites, in a cell of 32 formula units, as a (001) film at -1% strain: the host changes", "HfO2 with 2 Si on cation sites, in a cell of 32 formula units, as a (001) film: the strain changes", "HfO2 with 2 X on cation sites, in a cell of 32 formula units, as a (001) film at -1% strain: the element X changes"], "method": "Plane-wave PAW DFT in our DFT code, at 0 K, in a neutral periodic cell of 32 formula units, Hf30Si2O64, with a smooth cutoff centred at 570 eV (510 in HSE06). Structures were searched with the learned potential PET-MAD, and relaxed on the forces of r²SCAN+rVV10. The cations are in one fixed quasi-random arrangement. The search for the tetragonal phase leans against forms in which Hf and Zr lose their eighth bond, so such a form can lie lower. The film is a bulk cell with no surfaces, whose plane is held at this strain from the same composition's stress-free polar phase (positive is tensile). It can stretch and shear out of that plane. The other phases are clamped to that plane, each in the lowest of the orientations that fit it best. One that wasn't found may last in an orientation that fits less well. Values in r²SCAN, PBEsol and LDA are each relaxed again in that functional, on its own lattice. Gaps are between the last filled and the first empty level on four k-points that include Γ, after a search for lower electronic states, and HSE06's are on the r²SCAN+rVV10 structures. Optical permittivities and Born charges are by perturbation theory, on k-points that our DFT code refines. The ions' harmonic response, the stiffness and the Berry phases are by finite differences on the k-point (¼, ¼, ¼).", "definitions": "Permittivities are relative and at fixed strain, stiffnesses are at fixed field, and piezoelectric constants are the proper ones. All are those of one domain, with no part from moving walls, hopping defects or a change of phase. Axes 1, 2 and 3 are x, y and z, which lie along or near each cell's a, b and c. In the polar phase a is the long axis, and c points along the polarisation as counted from the fluorite structure. The tetragonal phase has a cell like the fluorite's, and its fourfold axis is that of its largest shift, which is usually a. d33f is along the normal of the film, with the plane across it clamped. A mean is a third of the trace. Stiffnesses are the slopes of the stress in the strained state, and C13 is that of σ3. The effective polar frequency is that at which one vibration with all the Born charges' strength would give the ions' part of the permittivity. The shifts are means along axis 3, for a field or a strain along it, and linearity is tested only there. Coordinations are Hoppe's effective ones.", "known_errors": ["Mean errors of r²SCAN+rVV10 against measurements at room temperature, with marks that were set beforehand: monoclinic and polar fluorites' static permittivity, 17% on 4 values (mark 25%); bulk yttria-stabilised zirconia's static permittivity, 21% on 4 values (mark 20%) and 44% on 1 change with doping, which misses; doped tetragonal and cubic films' static permittivity, 41% on 6 values (mark 25%), which misses; yttria-stabilised zirconia's optical permittivity, 9% on 1 value (mark 10%).", "For HfO2 and its alloys alone, the sizes were off by these amounts: static permittivity −31 to +145% (8 values).", "For ZrO2 and its alloys alone, the sizes were off by these amounts: static permittivity −11 to +27% (6 values); optical permittivity +9% (1 value).", "Laboratories differ by up to about half on these permittivities. Stiffnesses, piezoelectric constants, strained films and uncompensated vacancies weren't checked against measurements.", "Against denser k-meshes, in one or two doped cells, the semilocal permittivities, stiffnesses and e33 moved by 0.2% at most, and the shears' e by under 2%, but the one k-point splits tetragonal HfO2's two equal principal values by up to 6%.", "In 16 polar cells VASP, along our DFT code's patterns of shifts, differed on average by 2.9% in the ions' part of ε33, 3.7% in e33 and 0.6% in C33.", "In 3 doped hafnias, the standard deviation between two or three quasi-random arrangements was 0 to 2% in the monoclinic phase's mean static permittivity, 1 to 5% in the polar one's, 18 to 39% in the tetragonal one's and 7 to 43% in e33.", "In 5 doped zirconias, the standard deviation between two or three quasi-random arrangements was 0 to 1% in the monoclinic phase's mean static permittivity, 1 to 10% in the polar one's, 2 to 7% in the tetragonal one's and 3 to 32% in e33."], "doubts": ["Some of these results are doubtful; see the notes after them."], "phases": {"polar orthorhombic (Pca2₁)": {"mean_static_permittivity": {"r²SCAN+rVV10": 23.0, "r²SCAN": 23.6, "PBEsol": 24.0, "LDA": 22.9}, "static_permittivity_normal_to_the_film": {"r²SCAN+rVV10": 25.7, "r²SCAN": 26.6, "PBEsol": 26.9, "LDA": 25.9}, "static_permittivity_11_22_33": {"r²SCAN+rVV10": [18.2, 25.3, 25.7], "r²SCAN": [18.4, 25.9, 26.6], "PBEsol": [19.1, 26.1, 26.9], "LDA": [18.3, 24.7, 25.9]}, "mean_optical_permittivity": {"r²SCAN+rVV10": 4.65, "r²SCAN": 4.62, "PBEsol": 5.05, "LDA": 5.08}, "e33_C_per_m2": {"r²SCAN+rVV10": -1.61, "r²SCAN": -1.68, "PBEsol": -1.54, "LDA": -1.61}, "e31_C_per_m2": {"r²SCAN+rVV10": -2.19, "r²SCAN": -2.51, "PBEsol": -2.12, "LDA": -1.92}, "e32_C_per_m2": {"r²SCAN+rVV10": -1.71, "r²SCAN": -1.66, "PBEsol": -1.7, "LDA": -1.9}, "e15_C_per_m2": {"r²SCAN+rVV10": -0.46, "r²SCAN": -0.57, "PBEsol": -0.41, "LDA": -0.32}, "e24_C_per_m2": {"r²SCAN+rVV10": 0.96, "r²SCAN": 0.84, "PBEsol": 0.85, "LDA": 0.88}, "d33f_pm_per_V": {"r²SCAN+rVV10": -3.9, "r²SCAN": -4.16, "PBEsol": -3.88, "LDA": -3.86}, "C11_C22_C33_GPa": {"r²SCAN+rVV10": [355, 397, 413], "r²SCAN": [319, 395, 402], "PBEsol": [346, 388, 399], "LDA": [390, 406, 422]}, "C23_C13_C12_GPa": {"r²SCAN+rVV10": [142, 102, 146], "r²SCAN": [139, 84, 137], "PBEsol": [143, 106, 148], "LDA": [153, 128, 164]}, "C44_C55_C66_GPa": {"r²SCAN+rVV10": [89, 67, 115], "r²SCAN": [88, 53, 110], "PBEsol": [85, 63, 113], "LDA": [91, 75, 126]}, "gap_eV": {"r²SCAN+rVV10": 4.9, "r²SCAN": 4.93, "PBEsol": 4.3, "LDA": 4.25, "HSE06": 6.07}, "lattice_constants_A": {"r²SCAN+rVV10": [5.217, 4.938, 5.046], "r²SCAN": [5.245, 4.947, 5.06], "PBEsol": [5.212, 4.938, 5.045], "LDA": [5.155, 4.899, 5.003]}, "what_explains_them_in_r²SCAN+rVV10": {"angles_deg": [90.8, 89.8, 90.0], "volume_per_cation_site_A3": 32.5, "density_g_per_cm3": 10.276, "by_element": {"Si": {"coordination": 5.5, "bond_A": 1.81, "bader_charge_e": 3.3, "mean_born_charge_e": 4.37, "shift_against_O_pm_per_MV_per_cm": 0.41, "shift_against_O_pm_per_percent_of_strain": 0.37}, "Hf": {"coordination": 6.5, "bond_A": 2.112, "bader_charge_e": 2.73, "mean_born_charge_e": 5.18, "shift_against_O_pm_per_MV_per_cm": 0.88, "shift_against_O_pm_per_percent_of_strain": -1.18}, "O": {"coordination": 3.1, "bond_A": 2.078, "bader_charge_e": -1.38, "mean_born_charge_e": -2.57}}, "mean_stress_in_the_plane_GPa": -4.2, "anions'_mean_polar_shift_A": 0.232, "effective_polar_frequency_per_cm": 297, "ions'_part_of_the_permittivity_33": {"linear": 21.0, "between fields of ±1 MV/cm": 21.0}, "with_the_ions_clamped": {"e33_C_per_m2": 0.56, "C33_GPa": 479}, "ions'_part_of_e33_C_per_m2": {"linear": -2.17, "between strains of ±0.5%": -2.17}}}, "tetragonal (P4₂/nmc)": {"orientation": "It has its fourfold axis in the film's plane.", "mean_static_permittivity": {"r²SCAN+rVV10": 29.9, "r²SCAN": 30.1, "PBEsol": 33.1, "LDA": 30.8}, "static_permittivity_normal_to_the_film": {"r²SCAN+rVV10": 32.9, "r²SCAN": 33.0, "PBEsol": 34.9, "LDA": 33.4}, "static_permittivity's_principal_values": {"r²SCAN+rVV10": [18.8, 32.5, 38.5], "r²SCAN": [18.9, 31.9, 39.4], "PBEsol": [19.9, 34.8, 44.6], "LDA": [19.0, 33.3, 40.2]}, "mean_optical_permittivity": {"r²SCAN+rVV10": 4.63, "r²SCAN": 4.6, "PBEsol": 5.02, "LDA": 5.05}, "gap_eV": {"r²SCAN+rVV10": 4.97, "r²SCAN": 5.0, "PBEsol": 4.41, "LDA": 4.41, "HSE06": 6.14}, "lattice_constants_A": {"r²SCAN+rVV10": [5.217, 4.938, 5.07], "r²SCAN": [5.245, 4.947, 5.08], "PBEsol": [5.212, 4.938, 5.07], "LDA": [5.155, 4.899, 5.025]}, "share_of_Hf_and_Zr_with_eight_bonds_of_those_that_vacancies_allow": {"r²SCAN+rVV10": 0.53, "r²SCAN": 0.43, "PBEsol": 0.53, "LDA": 0.47}, "what_explains_them_in_r²SCAN+rVV10": {"angles_deg": [89.3, 87.2, 90.0], "volume_per_cation_site_A3": 32.61, "density_g_per_cm3": 10.239, "by_element": {"Si": {"coordination": 4.0, "bond_A": 1.663, "bader_charge_e": 3.32, "mean_born_charge_e": 3.9, "shift_against_O_pm_per_MV_per_cm": 0.57}, "Hf": {"coordination": 6.4, "bond_A": 2.113, "bader_charge_e": 2.73, "mean_born_charge_e": 5.19, "shift_against_O_pm_per_MV_per_cm": 1.17}, "O": {"coordination": 3.0, "bond_A": 2.058, "bader_charge_e": -1.38, "mean_born_charge_e": -2.56}}, "mean_stress_in_the_plane_GPa": -4.3, "anions'_mean_tetragonal_shift_along_a_b_c_A": [0.33, 0.01, 0.06], "effective_polar_frequency_per_cm": 250, "ions'_part_of_the_permittivity_33": {"linear": 28.1, "between fields of ±1 MV/cm": 28.2}}}, "monoclinic (P2₁/c)": {"orientation": "It has its long axis (when stress-free) along the film's normal and its twofold axis in the film's plane.", "mean_static_permittivity": {"r²SCAN+rVV10": 18.4, "r²SCAN": 18.3, "PBEsol": 18.7, "LDA": 17.6}, "static_permittivity_normal_to_the_film": {"r²SCAN+rVV10": 16.3, "r²SCAN": 16.4, "PBEsol": 16.8, "LDA": 15.8}, "static_permittivity's_principal_values": {"r²SCAN+rVV10": [15.6, 17.4, 22.1], "r²SCAN": [15.5, 17.2, 22.1], "PBEsol": [16.2, 17.5, 22.4], "LDA": [15.4, 16.6, 20.8]}, "mean_optical_permittivity": {"r²SCAN+rVV10": 4.49, "r²SCAN": 4.46, "PBEsol": 4.87, "LDA": 4.89}, "gap_eV": {"r²SCAN+rVV10": 4.77, "r²SCAN": 4.88, "PBEsol": 4.14, "LDA": 4.08, "HSE06": 5.94}, "lattice_constants_A": {"r²SCAN+rVV10": [5.217, 4.938, 5.36], "r²SCAN": [5.245, 4.947, 5.383], "PBEsol": [5.212, 4.938, 5.358], "LDA": [5.155, 4.899, 5.312]}, "what_explains_them_in_r²SCAN+rVV10": {"angles_deg": [90.4, 100.1, 90.0], "volume_per_cation_site_A3": 33.98, "density_g_per_cm3": 9.825, "by_element": {"Si": {"coordination": 4.7, "bond_A": 1.739, "bader_charge_e": 3.3, "mean_born_charge_e": 4.09, "shift_against_O_pm_per_MV_per_cm": 0.44}, "Hf": {"coordination": 6.5, "bond_A": 2.113, "bader_charge_e": 2.72, "mean_born_charge_e": 5.13, "shift_against_O_pm_per_MV_per_cm": 0.45}, "O": {"coordination": 3.1, "bond_A": 2.071, "bader_charge_e": -1.38, "mean_born_charge_e": -2.53}}, "mean_stress_in_the_plane_GPa": -1.1, "effective_polar_frequency_per_cm": 333, "ions'_part_of_the_permittivity_33": {"linear": 11.9, "between fields of ±1 MV/cm": 11.9}}}}, "changes": {"from": "HfO2 with Si on 6.25% of the cation sites, as a (001) film at 0% biaxial strain", "the polar phase's static permittivity normal to the film": {"r²SCAN+rVV10": -0.2, "r²SCAN": -0.7, "PBEsol": -0.1, "LDA": 0.4, "methods_agree_on_the_sign": "no"}, "the polar phase's e33, in C/m²": {"r²SCAN+rVV10": 0.31, "r²SCAN": 0.37, "PBEsol": 0.26, "LDA": 0.17, "methods_agree_on_the_sign": "yes"}, "the polar phase's d33 with its plane clamped, in pm/V": {"r²SCAN+rVV10": 1.01, "r²SCAN": 1.26, "PBEsol": 0.94, "LDA": 0.63, "methods_agree_on_the_sign": "yes"}, "the tetragonal phase's static permittivity normal to the film, with its fourfold axis in the film's plane": {"r²SCAN+rVV10": 0.5, "r²SCAN": 1.0, "PBEsol": 1.2, "LDA": 0.8, "methods_agree_on_the_sign": "yes", "note": "In at least one method the other case's tetragonal cell is far from its pure phase."}}, "r²SCAN+rVV10_structure_of_the_polar_phase": {"cell_A": [[10.435, 0.0, 0.0], [0.0, 9.875, 0.0], [0.032, -0.145, 10.091]], "fractional_positions": {"Si": "0.9667 0.0092 0.9938; 0.7858 0.5030 0.7309", "Hf": "0.9825 0.9906 0.5016; 0.0115 0.7687 0.7625; 0.0208 0.7637 0.2457; 0.9753 0.4911 0.9945; 0.9916 0.4989 0.4990; 0.0093 0.2525 0.7441; 0.0157 0.2533 0.2483; 0.7629 0.9889 0.7553; 0.7725 0.9953 0.2400; 0.7293 0.7370 0.9828; 0.7366 0.7602 0.4978; 0.7707 0.4890 0.2569; 0.7286 0.2638 0.9977; 0.7401 0.2662 0.5111; 0.4912 0.9895 0.9987; 0.4885 0.9916 0.5024; 0.5101 0.7466 0.7443; 0.5222 0.7561 0.2496; 0.4739 0.4844 0.0080; 0.4819 0.4949 0.5012; 0.5134 0.2602 0.7524; 0.5226 0.2593 0.2585; 0.2671 0.9934 0.7560; 0.2755 0.9903 0.2535; 0.2350 0.7571 0.0029; 0.2320 0.7625 0.5053; 0.2588 0.4920 0.7530; 0.2630 0.4869 0.2526; 0.2278 0.2470 0.9999; 0.2371 0.2569 0.4997", "O": "0.8585 0.8586 0.8806; 0.8823 0.8569 0.6257; 0.8667 0.8557 0.3685; 0.9261 0.8933 0.1188; 0.9197 0.5931 0.8122; 0.8137 0.5917 0.5811; 0.9337 0.5941 0.3268; 0.8201 0.5978 0.0844; 0.8327 0.3813 0.8635; 0.8893 0.3751 0.6318; 0.8716 0.3543 0.3782; 0.8834 0.3519 0.1195; 0.9325 0.0924 0.8422; 0.8282 0.1053 0.5945; 0.9332 0.0930 0.3303; 0.8228 0.0901 0.0585; 0.6097 0.8761 0.8683; 0.6360 0.8987 0.6224; 0.6199 0.8980 0.3712; 0.6544 0.8801 0.1178; 0.6851 0.6255 0.8078; 0.5664 0.6652 0.5637; 0.6842 0.6565 0.3239; 0.5652 0.6531 0.0669; 0.5884 0.3705 0.8973; 0.6563 0.4040 0.6545; 0.6217 0.3969 0.3903; 0.6334 0.3964 0.1363; 0.6752 0.1494 0.8291; 0.5723 0.1672 0.5712; 0.6913 0.1621 0.3265; 0.5755 0.1490 0.0874; 0.3595 0.8552 0.8762; 0.3845 0.8570 0.6283; 0.3710 0.8519 0.3784; 0.4033 0.8587 0.1253; 0.4258 0.5890 0.8281; 0.3185 0.5958 0.5788; 0.4341 0.5867 0.3202; 0.3102 0.5888 0.0790; 0.3473 0.3565 0.8781; 0.3875 0.3599 0.6282; 0.3682 0.3562 0.3793; 0.3818 0.3457 0.1303; 0.4321 0.0923 0.8265; 0.3200 0.0910 0.5760; 0.4376 0.0927 0.3291; 0.3192 0.0848 0.0696; 0.0931 0.9075 0.9070; 0.1303 0.8993 0.6398; 0.1193 0.8983 0.3856; 0.1651 0.8663 0.1497; 0.1734 0.6640 0.8242; 0.0664 0.6656 0.5794; 0.1802 0.6536 0.3333; 0.0633 0.6537 0.0694; 0.0989 0.3907 0.8702; 0.1372 0.3946 0.6222; 0.1169 0.3916 0.3738; 0.1307 0.3846 0.1218; 0.1785 0.1614 0.8157; 0.0689 0.1607 0.5689; 0.1854 0.1603 0.3173; 0.0610 0.1315 0.0678"}}, "notes_on_the_results": {"doubts": ["In every method the tetragonal cell has distorted with the cell's own period, and only 43 to 53% of the Hf and Zr that could have eight bonds keep them. That can halve its permittivity.", "In r²SCAN+rVV10, r²SCAN and LDA the monoclinic cell lies 25 to 27% of the way from the pure phase to the tetragonal phase, so its permittivity can be far from an undistorted one's."]}, "run_times": ["one phase's search with PET-MAD, and its r²SCAN+rVV10 relaxations in our DFT code, 3 runs (96 atoms): 246 to 544 s each on 4 vCPUs (AMD EPYC).", "one phase's search with PET-MAD, and its r²SCAN+rVV10 relaxations in our DFT code, 3 runs (96 atoms): 341 to 500 s each on 8 vCPUs (AMD EPYC).", "one phase's r²SCAN+rVV10 relaxations in our DFT code as a clamped film, with starts and steps from PET-MAD, 3 runs (96 atoms): 332 to 418 s each on 8 vCPUs (AMD EPYC).", "r²SCAN+rVV10 relaxations and responses to fields and strains, for 3 phases, in our DFT code (96 atoms): 5,088 s on 16 vCPUs (AMD EPYC).", "the phases relaxed again in r²SCAN, in our DFT code, with steps from PET-MAD (96 atoms): 414 s on 8 vCPUs (AMD EPYC).", "r²SCAN relaxations and responses to fields and strains, for 3 phases, in our DFT code (96 atoms): 2,643 s on 16 vCPUs (AMD EPYC).", "the phases relaxed again in PBEsol, in our DFT code, with steps from PET-MAD (96 atoms): 310 s on 8 vCPUs (AMD EPYC).", "PBEsol relaxations and responses to fields and strains, for 3 phases, in our DFT code (96 atoms): 1,852 s on 16 vCPUs (AMD EPYC).", "the phases relaxed again in LDA, in our DFT code, with steps from PET-MAD (96 atoms): 275 s on 8 vCPUs (AMD EPYC).", "LDA relaxations and responses to fields and strains, for 3 phases, in our DFT code (96 atoms): 1,542 s on 16 vCPUs (AMD EPYC).", "HSE06 single points in our DFT code, with a search for lower electronic states (96 atoms): 30 s on one H200."]}